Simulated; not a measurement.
{"formula": "ZnGaAl", "space_group": "I4mm", "property": "electric field gradients and quadrupole couplings", "method": {"name": "r²SCAN", "program": "dft", "known_error": "In our tests on 74 crystals, 83 quadrupole couplings of various elements lay typically 10% from the measured ones, and within 25% four times in five, though small ones can be far off."}, "notes": ["The gradients are for atoms at rest. Vzz is the tensor's principal value of largest size. A coupling is the size of eQVzz/h, for the isotope's tabulated quadrupole moment Q (Stone, IAEA, INDC(NDS)-0833, 2021)."], "caution": "Some of these results are doubtful; see the notes after them.", "structure": {"cell": {"a": 2.845, "c": 11.762}, "sites": [["Zn", "2a", 0, 0, 0], ["Ga", "2a", 0, 0, 0.332], ["Al", "2a", 0, 0, 0.6595]], "relaxed_in": "r²SCAN", "starting_structure": "a calculated one from the Alexandria database"}, "values": {"sites": {"Zn": {"Vzz_1e21_V_per_m2": -0.58, "asymmetry": 0.0, "isotope": "67Zn", "quadrupole_coupling_size_MHz": 1.71, "highest_NQR_line_MHz": 0.512}, "Ga": {"Vzz_1e21_V_per_m2": -1.21, "asymmetry": 0.0, "isotope": "69Ga", "quadrupole_coupling_size_MHz": 5.0, "highest_NQR_line_MHz": 2.5}, "Al": {"Vzz_1e21_V_per_m2": 0.52, "asymmetry": 0.0, "Vzz_axis": "along c", "isotope": "27Al", "quadrupole_coupling_size_MHz": 1.85, "highest_NQR_line_MHz": 0.556}}}, "ground_state": {"method": "r²SCAN", "program": "dft", "energy_above_hull_meV_per_atom": 81, "magnetic_order": "none"}, "notes_on_the_results": {"notes": ["By Löwdin's projections, Al's p orbital along the axis of Vzz holds 0.80 electrons, and the two across it 0.75 each on average. These counts move charge from anions to cations, so they compare only between sites with like neighbours, and to about 0.03 electron. In our tests an imbalance of under 0.2 electron followed the gradient poorly.", "At Zn and Ga, a coarser mesh of k-points may change the gradient by up to a quarter, or by 0.04 × 10²¹ V/m² where it is small."]}, "run_times": {"this_property": ["r²SCAN single point with electric field gradients (3 atoms, 21,600 k-points): 16 s on 16 vCPUs (AMD EPYC).", "r²SCAN single point with electric field gradients (3 atoms, 8,000 k-points): 27 s on 4 vCPUs (AMD EPYC).", "r²SCAN single point (3 atoms, 4,608 k-points): 19 s on 4 vCPUs (Intel Xeon).", "Together these used 7.3 vCPU-minutes."]}}